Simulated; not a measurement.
{"step": "IrF* → Ir* + F*", "covered_by": "B*, 24 in the cell, or 23.3 a nm²", "face": "Ir(111)", "about": "Part of a network of reactions for the thermal atomic layer deposition of Ir on itself. The slab was cut from the crystal at rev-vdW-DF2's lattice (a = 3.859 Å), and is 11.1 Å thick, with its lowest 67% of atoms held. In rev-vdW-DF2's tests of this slab with Cl, CO and an adatom, a finer k-mesh than the energies' moved an energy of adsorption by up to 0.02 eV (1.0%), a wider cell (where the site was the same) by 0.05 eV (2.3%), and more held layers by 0.06 eV (2.9%), where the percentages are of those energies' mean size.", "method": "Plane-wave PAW DFT in our DFT code. rev-vdW-DF2 made the structures and vibrations, from starts that learned potentials proposed, and r²SCAN+rVV10, optB88-vdW and RPBE are single points on those structures. optB88-vdW is close kin to rev-vdW-DF2, so their agreement shows little. RPBE has no dispersion, so it binds large fragments too weakly, to the slab and to each other. A star marks what is adsorbed. Energies are electronic, with no zero-point energy unless they say so. PET-MAD ran with D3 dispersion. The slab is Ir96, with its lowest 64 atoms held, in a cell of 1.03 nm² by 30 Å, with a dipole correction. Its k-mesh is 2×2 shifted for structures and 3×3 shifted for energies, which are extrapolated from a Gaussian smearing of 0.2 eV. Each energy had a search for lower electronic states. rev-vdW-DF2's also tested for a magnet, and the other methods have spin only where it found one. In a bond or a structure the slab's atoms are marked (s) and the layer's (l), and z is from the slab's highest atom under the layer alone. Atoms count as bonded within 1.22 times the sum of their covalent radii plus 0.1 Å, and hollows of different stacking aren't told apart. Wavenumbers are with the slab held still, so by the reduced mass the stretch of a bond to one of its atoms is too low, by up to about half where that atom is much the lighter. The layer is held still too, so the stretch of a heavy atom's bond to one of its light atoms can be several times too low. The layer serves as the surface. Its atoms stay near their places in the lowest arrangement found in which all touch the slab, and none of the slab's moves by over about 1.8 Å. Each energy is taken against that layer alone. Whatever the equation names is added to the whole layer. Whether such a layer would form, or last at a process's temperature, isn't tested here. Each reactant and product is at its lowest found, in a cell of its own with the whole layer.", "the_layer_alone_in_rev-vdW-DF2": {"copies_by_their_bonds": {"B to 3 Ir": 10, "B to 2 Ir": 8, "B to 1 Ir": 5, "no bond to the slab": 1}, "contacts_of_bonding_length_between_copies": {"B–B": 40}}, "search": "The learned potential PET-MAD began 18 scans and 40 guesses with the bonds half made, and refined the lowest. DFT tried 1 of its lowest paths, and a lower one may exist. Moves between sites are taken to be faster than the step.", "known_errors": ["Against 15 barriers of small molecules on Ru, Rh, Ir and NiAl, derived from measurements (three are those of functionals that match molecular beams, one of them RPBE), the mean absolute error was 0.41 eV (46% of the mean size) in rev-vdW-DF2, 0.50 (55%) in r²SCAN+rVV10, 0.35 (39%) in optB88-vdW and 0.16 (18%) in RPBE. On average rev-vdW-DF2 put the 7 from the gas 0.56 eV (77%) too low, the 5 splittings on the surface 0.29 eV (31%) too low and the 3 recombinations 0.28 eV (22%) too high. In rev-vdW-DF2, 29 differences between them of over 0.2 eV (0.87 on average) were 58% off, and 86% had the right sign. So rev-vdW-DF2 missed our pass mark (0.2 eV and 25%, with differences under 50% off and 85% right in sign). RPBE met it. Trends between faces are barely tested. No measured case had a halogen, a precursor or a large ligand, or was on Mo or a silicide.", "In all 26 whole reactions that were checked against tabulated enthalpies (of metal halides, carbonyls and RuO₄), all four methods put the way from the gaseous precursor to the film too far uphill, by a mean 1.6 to 1.9 eV a molecule (47% to 57% of the mean size). Their spread doesn't show this error, and how it's shared among the steps is unknown.", "That check is of clean faces. Among spectators only two values were checked, water's binding among O on Ru and CO's barrier to burning among O on Rh (with 0.44 of a layer, against the measured 0.5), and the mean absolute error was 0.18 eV (20% of the mean size) in rev-vdW-DF2, 0.33 (37%) in r²SCAN+rVV10, 0.18 (21%) in optB88-vdW and 0.27 (30%) in RPBE. These are too few for a pass.", "A lower arrangement may exist. A fragment that is no step's reactant has seldom had such a start.", "Of 161 random states and tops on covered faces, a search twice as long from another seed found one lower by over 0.1 eV for 29 (18%), by 1.12 eV at most, and only a higher one for 25. It found one for 1 of the 2 that had none.", "In 14 random cases with no spin in the narrower cells, VASP's r²SCAN+rVV10 gave the saddles' heights over their two ends within 0.008 eV of this program's on average (1.0% of their mean size), and 0.04 eV at worst."], "outcome": "The top is a saddle that was converged on DFT's forces, with a negative curvature along its mode. DFT relaxations from its two sides gave the structures before and after it. Those could stop at 0.05 eV/Å, so either may be a shelf and no true minimum.", "top_above_the_reactants_eV": {"covered": {"rev-vdW-DF2": 0.92, "r²SCAN+rVV10": 0.87, "optB88-vdW": 1.15, "RPBE": 1.24, "range": "0.37 eV, 35% of their mean size (0.28 eV without RPBE)"}, "clean": {"rev-vdW-DF2": 1.37, "r²SCAN+rVV10": 1.42, "optB88-vdW": 1.29, "RPBE": 1.5}}, "top_above_the_products_eV": {"covered": {"rev-vdW-DF2": 1.96, "r²SCAN+rVV10": 1.79, "optB88-vdW": 2.26, "RPBE": 2.01, "range": "0.47 eV, 23% of their mean size (0.47 eV without RPBE)"}, "clean": {"rev-vdW-DF2": -0.02, "r²SCAN+rVV10": -0.02, "optB88-vdW": -0.05, "RPBE": -0.01}}, "reaction_energy_eV": {"covered": {"rev-vdW-DF2": -1.04, "r²SCAN+rVV10": -0.92, "optB88-vdW": -1.11, "RPBE": -0.77, "range": "0.34 eV, 35% of their mean size (0.19 eV without RPBE)", "signs": "agree"}, "clean": {"rev-vdW-DF2": 1.38, "r²SCAN+rVV10": 1.44, "optB88-vdW": 1.34, "RPBE": 1.51}}, "rise_of_the_top_from_the_clean_face_eV": {"rev-vdW-DF2": -1.72, "r²SCAN+rVV10": -1.79, "optB88-vdW": -1.35, "RPBE": -1.62, "range": "0.44 eV, 27% of their mean size (0.44 eV without RPBE)", "signs": "agree"}, "rates": {"about": "By transition-state theory, at kT/h over the highest in free energy of the top and the two sides, with no tunnelling, diffusion or count of equivalent paths. Where two fragments meet, a constant is per site, and is to be multiplied by both coverages. The adsorbate's atoms vibrate harmonically on a rigid slab, with imaginary modes and those under 50 cm⁻¹ raised to that, which understates the entropy of what is loosely bound. They leave out the layer's own vibrations and the entropy of its arrangements.", "°C": [200, 300, 400], "forward": {"rev-vdW-DF2_zero_point_change_to_the_top_eV": -0.01, "rev-vdW-DF2_prefactor_over_the_top_at_300_°C_per_s": "1.2e+12", "log10_rate_constant_per_s": {"rev-vdW-DF2": [2.4, 4.1, 5.3], "r²SCAN+rVV10": [2.9, 4.5, 5.7], "optB88-vdW": [-0.1, 2.1, 3.6], "RPBE": [-1.0, 1.3, 2.9], "range": [3.9, 3.2, 2.8], "range_without_RPBE": [3.0, 2.4, 2.1]}}, "backward": {"rev-vdW-DF2_zero_point_change_to_the_top_eV": -0.03, "rev-vdW-DF2_prefactor_over_the_top_at_300_°C_per_s": "5.9e+12", "log10_rate_constant_per_s": {"rev-vdW-DF2": [-7.8, -4.1, -1.6], "r²SCAN+rVV10": [-5.9, -2.6, -0.3], "optB88-vdW": [-11.0, -6.8, -3.9], "RPBE": [-8.3, -4.6, -2.0], "range": [5.1, 4.2, 3.6], "range_without_RPBE": [5.1, 4.2, 3.6]}}}, "in_rev-vdW-DF2": {"apart": {"IrF*": "Ir to 4 B", "Ir*": "Ir to 6 B and 2 Ir", "F*": "F to 1 B"}, "along_the_path": {"before": {"eV_against_the_top_on_the_structures_mesh": -0.74, "parting_Ir1–F2_Å": 1.93, "bonded": "Ir to 5 B and 1 Ir"}, "top": {"eV_against_the_top_on_the_structures_mesh": 0.0, "parting_Ir1–F2_Å": 2.12, "bonded": "Ir to 5 B and 1 Ir"}, "after": {"eV_against_the_top_on_the_structures_mesh": -1.08, "parting_Ir1–F2_Å": 3.04, "bonded": "Ir to 5 B and 1 Ir; F to 1 B"}}, "at_the_top": {"bonds_to_the_slab_Å": {"Ir1–B(l)": [1.97, 2.09, 2.11, 2.11, 2.54], "Ir1–Ir(s)": [2.78]}, "own_bonds_Å": {"Ir1–F2": 2.12}, "bader_charge_e": -0.84, "bader_charges_e": {"Ir1": -0.19, "F2": -0.65}, "work_function_eV": {"the_layer_alone": 5.17, "with_it": 5.27}, "wavenumbers_cm-1": "148i 126 143 150 198 413", "structure_Å": "Ir1 0.00 0.00 2.31; F2 -0.86 -1.80 3.01; Ir(s) 0.01 -0.16 -0.47; B(l) 1.79 -1.64 1.55; B(l) 1.36 0.70 1.07; B(l) -0.03 1.95 1.49; B(l) -1.65 1.01 1.48; B(l) 0.06 -1.79 1.24"}}, "notes": ["Where a top lies below the reactants or the products, the barrier is only the rise to the higher of those."], "notes_on_the_results": {"doubts": ["IrF* moves an atom of the slab or the layer by 0.82 Å, so it doesn't simply lie on the face as that was cut.", "The top moves an atom of the slab or the layer by 0.97 Å, so it doesn't simply lie on the face as that was cut."]}, "run_times": ["a search for a fragment's layers with the learned potential PET-MAD (120 atoms): 2,383 s on 16 vCPUs (AMD EPYC).", "anneals by molecular dynamics, and relaxations with a learned potential, and not DFT (120 atoms): 101 s on one shared H100.", "relaxations with a learned potential, and not DFT (120 atoms): 3 s on one shared H100.", "rev-vdW-DF2 relaxation of a slab in our DFT code, 5 runs (120 atoms): 115 to 191 s each on 16 vCPUs (AMD EPYC).", "rev-vdW-DF2 single point on a slab in our DFT code, with a search for lower electronic states, 4 runs (120 to 122 atoms): 51 to 1,657 s each on 16 vCPUs (AMD EPYC, Intel Xeon).", "a search for a fragment's poses with the learned potential PET-MAD (122 atoms): 509 s on 16 vCPUs (Intel Xeon).", "a search for a step's saddles with the learned potential PET-MAD (122 atoms): 2,523 s on 16 vCPUs (AMD EPYC).", "rev-vdW-DF2 search for a saddle and its ends in our DFT code, with the learned potential PET-MAD choosing the steps, 3 runs (122 atoms): 1,086 to 1,590 s each on 16 vCPUs (AMD EPYC, Intel Xeon).", "r²SCAN+rVV10 single point on a slab in our DFT code, with a search for lower electronic states, 2 runs (120 to 122 atoms): 334 to 713 s each on 16 vCPUs (AMD EPYC, Intel Xeon).", "optB88-vdW single point on a slab in our DFT code, with a search for lower electronic states, 2 runs (120 to 122 atoms): 79 to 104 s each on 16 vCPUs (AMD EPYC).", "RPBE single point on a slab in our DFT code, with a search for lower electronic states, 2 runs (120 to 122 atoms): 131 to 206 s each on 16 vCPUs (AMD EPYC, Intel Xeon).", "rev-vdW-DF2 force constants of an adsorbate by finite differences in our DFT code (122 atoms): 339 s on 16 vCPUs (AMD EPYC)."]}